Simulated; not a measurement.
{"formula": "SrNiGe3", "space_group": "I4mm", "property": "electron–phonon coupling and superconductivity", "method": {"name": "Harmonic phonons and their coupling to the electrons by linear response in r²SCAN, without spin–orbit coupling, and then the isotropic Eliashberg equations, with an assumed μ* of 0.13, the conventional value (arXiv:cond-mat/9604124), which we take at the phonons' root mean square energy", "program": "dft", "known_error": "In our tests on 39 superconductors it gave 0.3 to 5.5 times the measured transition temperature, and typically 1.3 times, on 20 its λ was typically 1.5 times the value inferred from experiment, and a few metals that hardly superconduct, or don't, got transitions of up to 12 K."}, "notes": ["The mesh of phonons stands for a supercell 12 Å wide. The electrons' smearing of 0.4 eV, with which the phonons were calculated, can hide a weak charge-density wave. For the sums over the Fermi surface, the phonons and their coupling were interpolated onto a much denser mesh.", "Our own script gets the gap at 0 K, which is Δ and not 2Δ, from the isotropic transition by Mitrović's fit, the coherence length from that gap, and the penetration depth from λ and the plasma energy, as means over directions for a crystal without defects."], "caution": "Some of these results are doubtful; see the notes after them.", "structure": {"cell": {"a": 4.364, "c": 9.976}, "sites": [["Sr", "2a", 0, 0, 0], ["Ni", "2a", 0, 0, 0.3484], ["Ge", "2a", 0, 0, 0.586], ["Ge", "4b", 0, 0.5, 0.249]], "relaxed_in": "r²SCAN", "starting_structure": "a calculated one from the Open Quantum Materials Database"}, "values": {"electron_phonon_coupling_lambda": 0.42, "lambda_by_the_element_that_moves": {"Sr": 0.09, "Ni": 0.07, "Ge": 0.26}, "three_lowest_branches_share_of_lambda_percent": 25, "most_strongly_coupled_share_of_the_zone_that_gives_half_of_lambda_percent": 39, "superconducting_temperature_K": 0.4, "superconducting_temperature_at_other_mu_star_K": {"0.10": 0.88, "0.16": 0.14}, "superconducting_temperature_anisotropic_K": 0.45, "superconducting_temperature_by_mcmillans_formula_K": 0.45, "superconducting_temperature_by_allen_and_dynes_formula_K": 0.46, "superconducting_gap_meV": 0.06, "london_penetration_depth_nm": 49, "coherence_length_nm": 1700, "sommerfeld_coefficient_with_phonon_enhancement_mJ_per_K2_per_mol_of_formula_units": 5.7, "states_of_both_spins_at_fermi_level_per_eV_per_atom": 0.34, "plasma_energy_eV": 4.8, "root_mean_square_fermi_speed_1e6_m_per_s": 0.7, "coupling_weighted_logarithmic_mean_phonon_energy_meV": 16, "coupling_weighted_root_mean_square_phonon_energy_meV": 18, "lambda_times_mean_square_phonon_energy_meV2": 130, "phonon_energy_below_which_half_of_lambda_lies_meV": 16, "highest_phonon_energy_meV": 30}, "ground_state": {"method": "r²SCAN", "program": "dft", "energy_above_hull_meV_per_atom": 0, "magnetic_order": "none"}, "notes_on_the_results": {"notes": ["The anisotropic transition temperature is from equations that let the gap vary over the Fermi surface, and follow the density of states away from the Fermi level. At a quarter of that temperature, the middle 90% of the states at the Fermi level have gaps of 0.051 to 0.083 meV, a spread of 49% of their mean. With a transition under 1 K, that spread is unsure, and isn't among the values.", "With an eighth of the points on the mesh for the Fermi surface, λ comes out within 1%, and the transition within 0.1 K. The full mesh's density of states is within 3% of the converged one. The phonons' own mesh wasn't refined. At q = (0.5, 0, 0.5) in the reciprocal axes of the cell that is given, where a distortion would double the primitive cell, the phonons are merely interpolated, so an instability there could be missed."]}, "run_times": {"this_property": ["r²SCAN single point, 2 runs (5 atoms): 5 s (128 k-points) and 12 s (972 k-points) on 4 vCPUs (AMD EPYC).", "r²SCAN relaxation (5 atoms, 400 k-points, 3 steps): 10 s on 4 vCPUs (AMD EPYC).", "r²SCAN DFPT electron–phonon coupling with its ground state, Boltzmann resistivity and Eliashberg equations (5 atoms, 432 k-points, 16-point q-mesh, 8,192-point fine k- and q-mesh): 36 min on 16 vCPUs (AMD EPYC).", "Together these used 9.7 vCPU-hours."]}}